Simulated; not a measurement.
{"formula": "CuAl", "space_group": "Cm", "property": "relaxed structure and formation energy", "method": {"name": "r²SCAN", "program": "dft", "known_error": "On alloys and other crystals with few anions or none in our tests, it missed measured formation enthalpies by 0.05 eV per atom and volumes by 1.5% on average. Its competing phases and elements may have used any of our builds. Put on one zero, their energies agreed within 0.13 meV per atom in nine of ten, but about one magnetic run in fifty ended in another state."}, "notes": ["A learned potential took the relaxation's first steps, and DFT finished it. No distortion of lower symmetry was looked for, except any that an order of spins or orbitals brings, so the crystal may be unstable against one.", "The hull is built from a list of measured and predicted phases of these elements, in the same method. Most of those were relaxed by a learned potential and then loosely by DFT, which in a few left the potential's cell as it was.", "In our tests the cohesive energies of 22 transition metals missed by 0.4 eV per atom on average, and a compound carries its elements' errors in proportion.", "The states at the Fermi level are averaged over about 0.1 eV.", "A label such as Cu1 counts that element's sites, in the structure's order.", "The formation energy is relative to fcc Cu and fcc Al."], "structure": {"cell": {"a": 9.355, "b": 2.772, "c": 6.288, "beta": 105.08}, "sites": [["Cu", "2a", 0, 0, 0], ["Cu", "2a", 0.0716, 0, 0.6037], ["Cu", "2a", 0.3852, 0, 0.271], ["Al", "2a", 0.3609, 0, 0.6701], ["Al", "2a", 0.6626, 0, 0.3267], ["Al", "2a", 0.7174, 0, 0.9316]], "relaxed_in": "r²SCAN", "before_relaxation": {"source": "a calculated one from the Alexandria database", "space_group": "Cm", "cell": {"a": 9.429, "b": 2.873, "c": 6.215, "beta": 104.27}, "sites": [["Cu", "2a", 0, 0, 0], ["Cu", "2a", 0.0721, 0, 0.6057], ["Cu", "2a", 0.385, 0, 0.2714], ["Al", "2a", 0.3623, 0, 0.673], ["Al", "2a", 0.6629, 0, 0.3289], ["Al", "2a", 0.7167, 0, 0.9291]]}}, "values": {"formation_energy_eV_per_atom": -0.17, "energy_above_hull_meV_per_atom": 67, "cohesive_energy_eV_per_atom": 3.91, "band_gap_eV": 0.0, "states_at_fermi_level_per_eV_per_atom": 0.19, "unenhanced_sommerfeld_coefficient_mJ_per_K2_per_mol_of_atoms": 0.46, "density_g_per_cm3": 5.73, "volume_Å3_per_atom": 13.12, "magnetic_order": "none", "dimensions_of_bonding": 3, "is_polar": true, "nearest_neighbours_Å": {"Cu–Al": 2.53}, "neighbours": {"Cu1": "7 Al at 2.55 to 2.61 Å and 5 Cu (2 at 2.63, 1 at 2.74 and 2 at 2.77 Å) [anticuboctahedron]", "Cu2": "7 Al at 2.53 to 2.63 Å and 5 Cu (2 at 2.73, 1 at 2.74 and 2 at 2.77 Å) [anticuboctahedron]", "Cu3": "6 Al at 2.53 to 2.68 Å and 6 Cu (2 at 2.63, 2 at 2.73 and 2 at 2.77 Å) [anticuboctahedron]", "Al1": "6 Cu at 2.53 to 2.63 Å and 6 Al (2 at 2.75, 2 at 2.77 and 2 at 2.82 Å) [anticuboctahedron]", "Al2": "7 Cu at 2.53 to 2.61 Å and 5 Al (1 at 2.66, 2 at 2.77 and 2 at 2.82 Å) [anticuboctahedron]", "Al3": "7 Cu at 2.56 to 2.68 Å and 5 Al (1 at 2.66, 2 at 2.75 and 2 at 2.77 Å) [anticuboctahedron]"}, "lowest_mixture_of_other_formulas": [{"formula": "Cu11Al9", "space_group": "C2/m", "share_of_atoms": 0.769, "formation_energy_eV_per_atom": -0.23, "structure_is_by_analogy": true}, {"formula": "CuAl2", "space_group": "Fm-3m", "share_of_atoms": 0.231, "formation_energy_eV_per_atom": -0.211, "structure_is_from": "the Materials Project"}], "energy_above_that_mixture_meV_per_atom": 55}, "measured": ["Measured on CuAl (body-centered orthorhombic): band gap 0 eV (metallic, no gap).", "Measured on CuAl (C2/m): band gap 0 eV (metallic, no gap).", "Measured on CuAl (η, C2/m): density 5.31 g/cm³.", "Measured on CuAl (C2/m): formation enthalpy -9.8 kcal/mol, or -0.212 eV/atom (298 K).", "Measured on CuAl (C2/m): formation enthalpy -9.8 kcal/mol (298 K).", "Measured on AlCu (C2/m): volume 14.03 Å³/atom (diffraction)."], "notes_on_the_results": {"notes": ["The crystal lies 67 meV per atom above another structure of this formula, a measured one (COD 9017528) in space group C2/m. That structure has a formation energy of −0.238 eV per atom and 13.7 Å³ per atom, and is listed with 10 atoms in its primitive cell. On its own mesh of k-points, that structure's gap is zero in r²SCAN.", "No lower state came from starting with parallel spins."]}, "run_times": {"relaxation_and_ground_state": ["The learned potential PET-MAD, first guess at the structure, which DFT may not use (6 atoms): 11 s on 4 vCPUs (AMD EPYC).", "r²SCAN single point, 5 runs (6 atoms): from 10 s (120 k-points, spin-polarised) to 23 s (1,152 k-points) on 4 vCPUs (AMD EPYC), summing to 83 s.", "r²SCAN relaxation, 2 runs (6 atoms): 12 s (540 k-points, 6 steps) and 13 s (1,152 k-points, 4 steps) on 16 vCPUs (AMD EPYC).", "r²SCAN single point with band energies (6 atoms, 675 k-points, bands at 776 k-points): 13 s on 16 vCPUs (AMD EPYC).", "Together these used 16 vCPU-minutes."]}}